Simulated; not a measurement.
{"formula": "PbSe3", "space_group": "P2_1/m", "property": "large polarons", "method": {"name": "r²SCAN+rVV10, by Fröhlich's model and Feynman's solution of it, from the band masses, the Born charges and the vibrations at Γ, with the response to a field in r²SCAN", "program": "dft", "known_error": "In our tests on six simple semiconductors and halides, the electrons' coupling lay within 20% of the value that follows from measurements in five (listed by Devreese, arXiv:cond-mat/0004497) and was half of it in CuCl (whose measured phonon we took from memory), and holes, edges of d or f bands and compounds of Pb, Bi or Po weren't tested."}, "notes": ["Spin–orbit coupling is left out. Where an edge is made of the levels of Pb or Se, other than s levels, it can change that carrier's mass severalfold, and the other values change with the mass.", "Masses are in electron masses, at the polar phonons' energy from each band edge, and α is the Fröhlich coupling. The model leaves out short-range forces, which can trap a carrier whatever its α.", "Here k is in the reciprocal vectors of the cell that is given.", "The remaining notes are on the crystal's structure and ground state.", "Without spin–orbit coupling, the gap in r²SCAN+rVV10 of a compound of Pb, Bi or Po can be far wider than the real one, as it is in PbTe and Bi₂Te₃."], "caution": "Some of these results are doubtful; see the notes after them.", "values": {"electron_frohlich_coupling": 0.448, "electron_polaron_binding_meV": 6.6, "electron_polaron_mass_m_e": 0.25, "hole_frohlich_coupling": null, "hole_polaron_binding_meV": null, "hole_polaron_mass_m_e": null, "mean_longitudinal_polar_phonon_meV": 15}, "structure": {"cell": {"a": 6.066, "b": 4.195, "c": 9.632, "beta": 105.53}, "sites": [["Pb", "2e", 0.2191, 0.25, 0.4126], ["Se", "2e", 0.6929, 0.25, 0.3772], ["Se", "2e", 0.7371, 0.25, -0.0548], ["Se", "2e", 1.0277, 0.25, 0.8506]], "relaxed_in": "r²SCAN+rVV10", "starting_structure": "a calculated one from the Alexandria database"}, "ground_state": {"method": "r²SCAN+rVV10", "program": "dft", "energy_above_hull_meV_per_atom": 93, "magnetic_order": "none"}, "notes_on_the_results": {"notes": ["ε∞ is 16.71 and ε₀ is 31.1, and 1/ε∞ − 1/ε₀, as a mean over directions, is 0.0265. The longitudinal polar modes that screen most lie between 11 and 20 meV.", "Electrons, at a point near k = (0.32, 0, −0.37): the conductivity mass is 0.23, and α uses ⟨√m⟩² = 0.26. Summed over the polar modes, α is 0.45, and with a mean phonon of 15 meV the length √(ħ/2mω) is 31.5 Å. The polaron is bound by 6.6 meV, and its mass is 0.25. By direction and band, the masses run from about 0.16 to 0.83 or more, so one mass stands for them only roughly.", "Holes, at a point near k = (0.43, 0.24, −0.05): the conductivity mass is 0.23, and α uses ⟨√m⟩² = 0.29. Summed over the polar modes, α is 0.42, and with a mean phonon of 14 meV the length √(ħ/2mω) is 30.0 Å. The polaron is bound by 6.1 meV, and its mass is 0.25. With the band's anisotropy, the coupling is taken to add to the polaron's mass as α = 0.60 would in a round band. By direction and band, the masses run from about 0.11 to 1.4 or more, so one mass stands for them only roughly. None of these numbers for the holes counts as a value, since in r²SCAN+rVV10 another valley at a point near k = (0.4, 0, −0.49), or a flat stretch of the band, lies within 0.05 eV of their edge, and the model leaves that out.", "With so narrow a calculated gap, ε∞ and a light band's mass can be far off, and the polarons' values with them.", "The remaining notes are on the crystal's structure and ground state.", "The crystal's relaxation moved far from the starting structure."]}, "run_times": {"this_property": ["r²SCAN+rVV10 finite-difference Γ-point phonons with their ground state (8 atoms, 168 k-points): 68 s on 16 vCPUs (AMD EPYC).", "r²SCAN DFPT permittivity and Born charges with their ground state (8 atoms, 168 k-points, 1,274-point k-mesh for the density and further k-points of its own for the field's response): 2.2 min on 16 vCPUs (AMD EPYC).", "r²SCAN+rVV10 single point with band energies, 2 runs (8 atoms, 100 k-points): 9 s (bands at 393 k-points) and 16 s (bands at 197 k-points) on 16 vCPUs.", "r²SCAN+rVV10 single point with band energies, 6 runs (8 atoms, 100 k-points): from 11 s (bands at 5 k-points) to 17 s (bands at 10 k-points) on 4 vCPUs (Intel Xeon), summing to 78 s.", "Together these used 66 vCPU-minutes."]}}